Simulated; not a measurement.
{"formula": "Ta3Mo2Fe", "space_group": "P4/mmm", "property": "orbital make-up of the electronic states", "method": {"name": "r²SCAN, with Löwdin's projections of the states", "program": "our DFT code", "known_error": "In our tests on 61 crystals, our DFT code and VASP agreed within 0.05 eV on a centre and 1 point on a share nine times in ten, but another choice of orbitals often changes a share by 10 to 60% of itself, and typically moves a centre by 0.1 eV, or by 0.3 for an early metal's d and 0.7 for a metal's p."}, "notes": ["Our DFT code projects the states on free atoms' orbitals, made orthogonal by Löwdin's method, and our own script averages over energy, so counts and shares are approximate.", "A shell's centre is the mean energy of the middle 80% of its filled states, over all its element's atoms, and its marks are the means around their 10% and 90% points. Its count includes its share of the bonds, so a formally empty shell has one too.", "Energies are from the Fermi level, and states are counted down to −12 eV, or −17 for Ta 5d and Mo 4d. A shell may have gaps between its marks, so its centre is a mean and needn't be a level. Weight in a distant band can pull a mark far out, and the centre too.", "Densities of states are of both spins, and are converged to about 5%, except beside narrow peaks and in dips. Those at the Fermi level are averaged over about 0.1 eV, so beside a steep edge they take in its tail.", "The rest of the states lies in shells that aren't named, such as most elements' outer s, or in no orbital, as between the atoms. Most metals' empty p shells aren't projected on, so their neighbours' counts and shares take in part of that weight.", "These states are calculated without spin–orbit coupling, which would split Ta 5d.", "The remaining notes are on the crystal's structure and ground state.", "r²SCAN puts the magnetic metals Cr, Fe and Co too low in energy beside many of their compounds, so one that has been made can seem unstable, most of all where that element is among its competing phases.", "r²SCAN can give a metal moments that are too large, or that the real one lacks, and can choose the wrong order."], "structure": {"cell": {"a": 3.187, "c": 9.431}, "sites": [["Ta", "1a", 0, 0, 0], ["Ta", "2g", 0, 0, 0.34], ["Mo", "2h", 0.5, 0.5, 0.1726], ["Fe", "1d", 0.5, 0.5, 0.5]], "relaxed_in": "r²SCAN", "starting_structure": "a calculated one from the Alexandria database"}, "values": {"filled_shells": {"Ta 5d": {"electrons_per_atom": 3.9, "centre_eV": -2.37, "lower_mark_eV": -4.3, "upper_mark_eV": -0.7}, "Mo 4d": {"electrons_per_atom": 5.4, "centre_eV": -2.19, "lower_mark_eV": -4.2, "upper_mark_eV": -0.6}, "Fe 3d": {"electrons_per_atom": 6.8, "centre_eV": -2.19, "lower_mark_eV": -3.8, "upper_mark_eV": -0.8}}, "states_at_the_fermi_level_per_eV_per_atom": 0.56, "mean_states_per_eV_per_atom_in_ranges_from_the_fermi_level": {"−1.5 to 0 eV": 1.13, "−0.3 to 0 eV": 0.58, "0 to 0.3 eV": 0.72, "0 to 1.5 eV": 0.53}, "shares_at_the_fermi_level_percent": {"Mo 4d": 35, "Ta 5d": 33, "Fe 3d": 15, "the rest": 17}, "states_at_the_fermi_level_per_eV_per_atom_of_its_element": {"Ta 5d": 0.37, "Mo 4d": 0.59, "Fe 3d": 0.51}}, "ground_state": {"method": "r²SCAN", "program": "our DFT code", "energy_above_hull_meV_per_atom": 34, "magnetic_order": "antiferromagnetic"}, "notes_on_the_results": {"notes": ["Within 1.5 eV of the Fermi level the density of states, per eV and atom and averaged over about 0.1 eV, is highest (1.52) at −0.95 eV. It stays above half of that from −2.93 to −0.38 eV, which reaches beyond those 1.5 eV. Within 1.5 eV of the Fermi level it is lowest (0.31) at +0.95 eV."]}, "run_times": {"this_property": ["Our DFT code, r²SCAN single point with density of states (12 atoms, 363 k-points, 1,764-point k-mesh for the density of states, spin-polarised): 41 s on 16 vCPUs (AMD EPYC)."]}}